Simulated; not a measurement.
{"formula": "Zr3AlN", "space_group": "Cmcm", "property": "pair of antisites", "of": {"defect": "Al and Zr on each other's sites", "charge": 0}, "method": {"name": "r²SCAN supercell, relaxed in a fixed cell", "program": "dft", "known_error": "It wasn't checked against measurement; in seven tests a larger cell changed it by up to 0.34 eV, and may change it by more where the two atoms aren't neighbours or leave their sites."}, "notes": ["Two nearby atoms of unlike elements, from among Al and Zr, were exchanged in a supercell of 60 atoms that repeats every 10.1 Å, and all atoms were relaxed in the fixed cell.", "An element's sites are numbered in the order in which the structure lists them."], "values": {"energy_to_exchange_two_nearby_atoms_eV": 3.31}, "structure": {"cell": {"a": 3.37, "b": 11.539, "c": 8.996}, "sites": [["Zr", "4c", 0, 0.0451, 0.25], ["Zr", "8f", 0, 0.3733, 0.0423], ["Al", "4c", 0, 0.7474, 0.25], ["N", "4a", 0, 0, 0]], "relaxed_in": "r²SCAN", "starting_structure": "a calculated one from the Materials Project"}, "ground_state": {"method": "r²SCAN", "program": "dft", "energy_above_hull_meV_per_atom": 0, "magnetic_order": "none"}, "notes_on_the_results": {"notes": ["The cheapest pair is Al–Zr1 (2.88 Å), whose exchange takes 3.31 eV.", "The mean distance to the atoms that were nearest to each site goes from 2.92 to 2.97 Å with Zr on Al's site and from 2.31 to 2.33 Å with Al on Zr1's site.", "A learned potential (PET-OMat) gave DFT its first guesses, and found no other low minimum by pushing the atoms around this pair, leaving aside any in which it goes back. Also relaxed: Al–Zr2 (2.91 Å), 0.27 eV higher; Al–Zr2 (2.98 Å), 0.49 eV higher."]}, "run_times": {"this_property": ["The learned potential PET-OMat, relaxations of a supercell with an antisite pair (60 atoms, 3 defect positions): 21 s on 16 vCPUs (AMD EPYC).", "r²SCAN relaxation in a fixed cell, 4 runs (60 atoms, 16 k-points): from 2.1 min (3 steps) to 7.1 min (11 steps) on 16 vCPUs (AMD EPYC), summing to 16 min.", "r²SCAN single point, 8 runs: from 13 s (10 atoms, 864 k-points) to 4.2 min (60 atoms, 16 k-points, spin-polarised) on 16 vCPUs, summing to 22 min.", "r²SCAN single point (10 atoms, 96 k-points): 3 s on 4 vCPUs (AMD EPYC).", "Together these used 10 vCPU-hours.", "Its runs, timed or not, include those on the perfect crystal."]}}